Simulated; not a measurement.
{"formula": "Ba5Ag2Zn5", "space_group": "C2/m", "property": "relaxed structure and formation energy", "method": {"name": "r²SCAN", "program": "dft", "known_error": "On alloys and other crystals with few anions or none in our tests, it missed measured formation enthalpies by 0.05 eV per atom and volumes by 1.5% on average. Its competing phases and elements may have used any of our builds. Put on one zero, their energies agreed within 0.13 meV per atom in nine of ten, but about one magnetic run in fifty ended in another state."}, "notes": ["The hull is built from a list of measured and predicted phases of these elements, in the same method. Most of those were relaxed by a learned potential and then loosely by DFT, which in a few left the potential's cell as it was.", "In our tests the cohesive energies of 22 transition metals missed by 0.4 eV per atom on average, and a compound carries its elements' errors in proportion.", "The states at the Fermi level are averaged over about 0.1 eV.", "A label such as Ba1 counts that element's sites, in the structure's order.", "The formation energy is relative to bcc Ba, fcc Ag and hcp Zn.", "Our list of phases has no other structure of this formula, so none was compared."], "structure": {"cell": {"a": 17.981, "b": 4.495, "c": 13.085, "beta": 131.95}, "sites": [["Ba", "2a", 0, 0, 0], ["Ba", "4i", 0.3158, 0, 0.4203], ["Ba", "4i", 0.3846, 0, 0.1943], ["Ag", "4i", 0.3829, 0, 0.7373], ["Zn", "2c", 0, 0, 0.5], ["Zn", "4i", 0.0731, 0, 0.3193], ["Zn", "4i", 0.2911, 0, 0.8423]], "relaxed_in": "r²SCAN", "before_relaxation": {"source": "a calculated one from the Alexandria database", "space_group": "C2/m", "cell": {"a": 18.06, "b": 4.529, "c": 13.293, "beta": 132.37}, "sites": [["Ba", "2a", 0, 0, 0], ["Ba", "4i", 0.3142, 0, 0.4191], ["Ba", "4i", 0.3832, 0, 0.1912], ["Ag", "4i", 0.3839, 0, 0.7379], ["Zn", "2c", 0, 0, 0.5], ["Zn", "4i", 0.0715, 0, 0.3218], ["Zn", "4i", 0.2908, 0, 0.8443]]}}, "values": {"formation_energy_eV_per_atom": -0.167, "energy_above_hull_meV_per_atom": 68, "cohesive_energy_eV_per_atom": 2.11, "band_gap_eV": 0.0, "states_at_fermi_level_per_eV_per_atom": 0.68, "unenhanced_sommerfeld_coefficient_mJ_per_K2_per_mol_of_atoms": 1.61, "density_g_per_cm3": 5.19, "volume_Å3_per_atom": 32.77, "magnetic_order": "none", "dimensions_of_bonding": 3, "is_polar": false, "nearest_neighbours_Å": {"Ag–Zn": 2.65, "Zn–Zn": 3.39, "Ba–Zn": 3.4, "Ba–Ag": 3.41}, "neighbours": {"Ba1": "4 Ag at 3.41 Å and 6 Zn (2 at 3.44 and 4 at 3.61 Å)", "Ba2": "7 Zn at 3.40 to 3.62 Å, 3 Ag (1 at 3.46 and 2 at 3.50 Å) and 1 Ba at 3.90 Å", "Ba3": "7 Zn at 3.44 to 3.78 Å, 1 Ag at 3.64 Å and 1 Ba at 3.90 Å", "Ag": "3 Zn (2 at 2.65 and 1 at 2.77 Å) and 6 Ba at 3.41 to 3.64 Å", "Zn1": "2 Zn at 3.39 Å and 8 Ba (4 at 3.53 and 4 at 3.78 Å)", "Zn2": "2 Ag at 2.65 Å (116° apart), 1 Zn at 3.39 Å and 6 Ba (2 at 3.40, 3 at 3.44 and 1 at 3.62 Å)", "Zn3": "1 Ag at 2.77 Å and 7 Ba at 3.42 to 3.70 Å"}, "lowest_mixture_of_other_formulas": [{"formula": "Ba2Zn3", "space_group": "Immm", "share_of_atoms": 0.595, "formation_energy_eV_per_atom": -0.215, "structure_is_from": "Alexandria"}, {"formula": "BaAg", "space_group": "Pnma", "share_of_atoms": 0.333, "formation_energy_eV_per_atom": -0.267, "structure_is_from": "the Materials Project"}, {"formula": "BaZn5", "space_group": "Cmcm", "share_of_atoms": 0.071, "formation_energy_eV_per_atom": -0.26, "structure_is_from": "the Materials Project"}], "energy_above_that_mixture_meV_per_atom": 68}, "notes_on_the_results": {"notes": ["DFT reaches this structure both by itself and after a learned potential has taken the relaxation's first steps. No distortion of lower symmetry was looked for, except any that an order of spins or orbitals brings, so the crystal may be unstable against one.", "No lower state came from starting with parallel spins."]}, "run_times": {"relaxation_and_ground_state": ["The learned potential PET-MAD, first guess at the structure, which DFT may not use (12 atoms): 15 s on 4 vCPUs (Intel Xeon).", "r²SCAN single point, 3 runs (12 atoms): from 9 s (80 k-points, light settings) to 62 s (24 k-points, spin-polarised) on 4 vCPUs, summing to 2.1 min.", "r²SCAN single point, 3 runs (12 atoms): from 9 s (80 k-points, spin-polarised, light settings) to 23 s (288 k-points) on 16 vCPUs (AMD EPYC), summing to 42 s.", "r²SCAN relaxation, 2 runs (12 atoms): 9 s (40 k-points, 3 steps) and 21 s (120 k-points, 6 steps) on 16 vCPUs (AMD EPYC).", "r²SCAN single point with band energies (12 atoms, 120 k-points, bands at 168 k-points): 17 s on 16 vCPUs (AMD EPYC).", "Together these used 33 vCPU-minutes."]}}